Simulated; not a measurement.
{"formula": "CsSn", "space_group": "P-43n", "property": "orbital make-up of the electronic states", "method": {"name": "r²SCAN, with Löwdin's projections of the states", "program": "our DFT code", "known_error": "In our tests on 61 crystals, our DFT code and VASP agreed within 0.05 eV on a centre and 1 point on a share nine times in ten, but another choice of orbitals often changes a share by 10 to 60% of itself, and typically moves a centre by 0.1 eV, or by 0.3 for an early metal's d and 0.7 for a metal's p."}, "notes": ["Our DFT code projects the states on free atoms' orbitals, made orthogonal by Löwdin's method, and our own script averages over energy, so counts and shares are approximate.", "A shell's centre is the mean energy of the middle 80% of its filled states, over all its element's atoms, and its marks are the means around their 10% and 90% points. Its count includes its share of the bonds, so a formally empty shell has one too.", "Energies are from the valence-band top, and states are counted down to −17 eV. A shell may have gaps between its marks, so its centre is a mean and needn't be a level. Weight in a distant band can pull a mark far out, and the centre too.", "The shares of the highest filled and the lowest empty state are means over any states that are degenerate with them. Those within 0.3 eV can differ, since a flatter band nearby can outweigh that state.", "The empty d shell of Cs isn't projected on, so the other atoms' shares take in part of that weight.", "These states are calculated without spin–orbit coupling, which would split Cs 5p and Sn 5p.", "The remaining notes are on the crystal's structure and ground state.", "The gap in r²SCAN is typically 20 to 30% too narrow, by our tests."], "caution": "Some of these results are doubtful; see the notes after them.", "structure": {"cell": {"a": 14.688}, "sites": [["Cs", "8e", 0.1666, 0.1666, 0.1666], ["Cs", "24i", 0.0655, 0.1414, 0.6638], ["Sn", "8e", 0.429, 0.429, 0.429], ["Sn", "24i", 0.0661, 0.4231, 0.6802]], "relaxed_in": "r²SCAN", "starting_structure": "a measured one from the Crystallography Open Database"}, "values": {"filled_shells": {"Cs 5p": {"electrons_per_atom": 6.0, "centre_eV": -9.79, "lower_mark_eV": -10.2, "upper_mark_eV": -9.5}, "Sn 5s": {"electrons_per_atom": 1.6, "centre_eV": -5.97, "lower_mark_eV": -9.1, "upper_mark_eV": -3.7}, "Sn 5p": {"electrons_per_atom": 3.0, "centre_eV": -1.14, "lower_mark_eV": -5.9, "upper_mark_eV": -0.3}}, "shares_within_0.3_eV_of_the_valence_band_top_percent": {"Sn 5p": 92, "the rest": 7}, "shares_within_0.3_eV_of_the_conduction_band_bottom_percent": {"Sn 5p": 40, "Sn 5s": 9, "the rest": 51}, "shares_of_the_highest_filled_state_percent": {"Sn 5p": 92, "Sn 5s": 1, "the rest": 7}, "shares_of_the_lowest_empty_state_percent": {"Sn 5p": 31, "Sn 5s": 13, "the rest": 57}}, "ground_state": {"method": "r²SCAN", "program": "our DFT code", "energy_above_hull_meV_per_atom": 0, "magnetic_order": "none"}, "notes_on_the_results": {"notes": ["The highest energy at which Cs 5p holds most of the states is −9.54 eV, and the next band begins 0.50 eV above that.", "The rest of the states lies in shells that aren't named, such as most elements' outer s, or in no orbital, as between the atoms. At the conduction-band bottom it is so large that the named shells are a poor description. Most metals' empty p shells aren't projected on, so their neighbours' counts and shares take in part of that weight.", "The remaining notes are on the crystal's structure and ground state.", "Its volume ends 5% larger than in the measured structure from which it began, which is beyond the usual error."]}, "run_times": {"this_property": ["Our DFT code, r²SCAN single point with density of states (64 atoms, 3×3×3 k-mesh, 4×4×4 k-mesh for the density of states): 24 min on 16 vCPUs (Intel Xeon)."]}}